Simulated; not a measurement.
{"material": "amorphous C₄₅Si₂₆H₂₂N₇ at 2.226 g/cm³", "nominal_atomic_percent": {"C": 45.0, "H": 22.0, "N": 7.0, "Si": 26.0}, "how_its_cells_were_made": "Learned potentials (NEPs) cooled 6 melts of about 117 atoms (starting temperature 3700 to 4000 K) at 8.1 to 35 K/ps, at the stated density. Of several coolings of each, the amorphous one of lowest energy was annealed by the learned potential PET-MAD. The amorphous ones were 6 from NEP89. VASP, in r²SCAN+rVV10 without spin, then relaxed each glass's atoms at 0 K. Springs hindered gas molecules from forming while it was hot. The density is an input. So fast a quench leaves far more dangling bonds than a real film has, and the composition may really crystallise or unmix.", "cell": "Number 1 of 6. One cell's values scatter about the glass's.", "atoms_in_the_cell": {"C": 53, "H": 26, "N": 8, "Si": 31}, "structure": {"method": "A learned potential's quench, last relaxed in r²SCAN+rVV10 by our DFT code.", "cubic_cell_side_angstrom": 10.707, "positions_angstrom": {"C": [[9.44, 9.34, 3.55], [4.4, 1.21, 8.53], [5.26, 8.28, 4.87], [0.99, 7.18, 3.95], [1.1, 3.08, 10.29], [1.44, 10.01, 3.04], [5.25, 0.56, 1.61], [3.29, 3.04, 7.46], [10.09, 7.17, 7.17], [3.24, 7.1, 9.51], [6.08, 4.71, 3.09], [2.74, 4.41, 7.25], [2.82, 4.33, 0.88], [9.82, 0.38, 8.99], [5.75, 3.21, 3.18], [0.23, 1.86, 2.55], [4.44, 0.96, 7.07], [2.4, 4.91, 6.0], [3.25, 2.93, 1.24], [3.58, 2.08, 6.51], [8.33, 3.66, 8.95], [9.86, 9.67, 8.48], [2.5, 2.78, 4.35], [9.77, 7.21, 8.57], [8.83, 10.64, 3.96], [6.49, 7.31, 10.19], [4.56, 0.29, 9.59], [6.65, 8.62, 2.3], [5.74, 0.6, 6.28], [7.74, 0.59, 3.45], [10.57, 4.73, 1.79], [0.54, 4.33, 4.54], [8.75, 6.36, 3.46], [7.01, 4.79, 7.11], [3.81, 2.51, 8.8], [3.63, 8.33, 1.97], [9.92, 8.52, 9.21], [2.14, 4.18, 4.64], [10.17, 8.31, 6.42], [1.35, 9.97, 4.6], [2.6, 0.26, 2.73], [9.32, 4.77, 8.76], [9.2, 6.06, 9.24], [2.87, 5.53, 1.6], [1.03, 7.59, 0.9], [5.15, 5.69, 3.23], [1.87, 4.44, 10.39], [6.99, 4.03, 8.41], [3.11, 1.89, 5.18], [9.75, 9.61, 7.01], [8.52, 3.47, 3.87], [3.22, 0.2, 10.42], [6.56, 1.88, 5.9]], "H": [[6.03, 4.89, 6.64], [4.84, 3.07, 3.8], [10.3, 1.94, 5.26], [7.68, 4.27, 6.41], [10.35, 10.43, 6.57], [6.34, 10.68, 6.96], [0.22, 4.47, 5.58], [8.39, 6.41, 4.51], [3.84, 0.03, 7.05], [10.12, 4.56, 8.04], [0.13, 0.79, 9.07], [6.07, 7.02, 7.09], [8.46, 4.11, 4.77], [3.51, 9.08, 6.95], [9.42, 0.44, 4.73], [8.78, 2.75, 8.52], [2.73, 7.94, 9.02], [0.55, 3.0, 9.35], [2.53, 10.25, 9.87], [8.72, 9.86, 6.69], [5.98, 2.75, 6.22], [10.27, 6.21, 6.7], [7.45, 5.79, 7.22], [7.47, 1.91, 6.52], [9.33, 0.98, 8.22], [6.28, 7.96, 5.15]], "N": [[7.84, 4.84, 0.9], [8.72, 7.79, 0.9], [5.16, 7.17, 7.49], [6.17, 2.6, 0.03], [7.47, 10.42, 10.65], [4.63, 5.05, 9.43], [10.13, 10.21, 0.86], [9.0, 2.17, 0.59]], "Si": [[5.17, 7.66, 3.03], [1.75, 8.21, 2.57], [9.04, 0.51, 10.68], [2.1, 2.03, 2.67], [7.86, 3.34, 0.04], [10.27, 2.8, 4.04], [8.4, 8.03, 2.7], [6.31, 10.39, 2.83], [5.47, 3.59, 9.28], [3.32, 5.43, 3.45], [2.95, 5.27, 9.01], [2.41, 6.65, 5.21], [10.25, 8.54, 0.31], [7.15, 2.23, 4.11], [2.92, 7.24, 0.62], [7.12, 8.67, 0.45], [2.98, 0.11, 4.56], [0.09, 8.65, 4.74], [3.68, 10.28, 1.47], [4.11, 7.87, 6.3], [10.57, 5.68, 3.4], [2.7, 2.04, 10.35], [10.54, 10.66, 2.47], [7.95, 6.33, 10.63], [5.08, 2.43, 1.61], [5.99, 0.61, 10.64], [5.17, 10.16, 4.83], [0.96, 5.69, 0.84], [7.91, 4.87, 2.69], [5.08, 6.77, 9.19], [10.53, 3.0, 1.13]]}}, "density": {"method": "It's an input.", "g_per_cm3": 2.23}, "pressure": {"method": "The static pressure at that density, in r²SCAN+rVV10 by our DFT code.", "known_error": "It was within 1.5 GPa of VASP's in 19 films. It depends on the quench, and isn't a prediction of a deposited film's stress.", "gpa": -2.3}, "thermal_conductivity": {"method": "Calculated by the harmonic theory of Allen and Feldman, in r²SCAN+rVV10 without spin, by our plane-wave PAW DFT code. That relaxed the cell's atoms again at its volume, to 0.003 eV/Å, and found its force constants by perturbation theory, at 500 eV and the k-point (¼, ¼, ¼). They were interpolated to 4×4×4 wavevectors. The long-ranged forces of the Born charges are left out in this cell, where the filled and empty levels at that k-point, which may be a defect's, lie within 0.5 eV, and the levels there are smeared by 0.05 eV. A mode's diffusivity sums its couplings to the others by the heat flux, and we gave that sum's delta function a Gaussian's standard deviation of 1.9 meV, which is four spacings of the lower half of the modes. The modes have Bose–Einstein statistics, and the structure is frozen at every temperature. Anharmonicity, the long free paths of sound waves, any electrons' heat and a film's interfaces are left out.", "known_error": "It failed its check, and can read far too low. For 17 films of silicon nitride, silicon and carbon at room temperature, it gave a median 0.7 of the measured value, and 0.4 to 1.0 for eight in ten. It told them apart no better than one constant does. Hydrogenated silicon came out at a third of the measured value, and a bulk diamond-like carbon at under a tenth. Three carbon films read 0.8 to 1.5 at room temperature, and 0.4 to 0.9 at 100 K.", "cautions": ["Some of these results are doubtful; see the notes after them."], "at_300_k_w_per_m_k": 0.94, "along_x_y_and_z_at_300_k_w_per_m_k": [0.844, 1.11, 0.864], "by_temperature_w_per_m_k": {"100 K": 0.384, "150 K": 0.598, "200 K": 0.753, "250 K": 0.862, "300 K": 0.94, "400 K": 1.04, "500 K": 1.09, "600 K": 1.13}, "notes_on_the_results": {"cautions": ["In this cell, halving or doubling the Gaussian changes the value at 100 K by 16%."]}}, "run_times": ["r²SCAN+rVV10 relaxation, perturbation theory and Allen–Feldman sums in our DFT code (118 atoms): 589 s on 16 vCPUs (AMD EPYC)."]}